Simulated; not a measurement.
{"formula": "CaScIO6", "space_group": "P-31c", "property": "effective masses", "method": {"name": "r²SCAN without spin–orbit coupling or phonons, as the bare bands' conductivity masses, averaged over each edge's carriers at 300 K", "program": "The DFT code and BoltzTraP2 26.3.1", "known_error": "We have no test on bands as narrow as its holes', whose masses depend strongly on the functional, and whose real carriers often hop as small polarons, while in our tests the electrons' masses of 12 semiconductors were 8% off HSE06's."}, "notes": ["A carrier's mass is the harmonic mean over directions.", "The distance to the next band is the least at one k-point, among the states within 0.1 eV of the edge.", "The remaining notes are on the crystal's structure and ground state.", "The gap in r²SCAN is typically 20 to 30% too narrow, by our tests."], "values": {"electron_mass_mₑ": 0.94, "electron_masses_by_direction_mₑ": {"in the ab plane": 0.77, "along c": 1.7}, "electron_density_of_states_mass_mₑ": 0.91, "effective_density_of_conduction_states_at_300_K_per_cm3": 2.2e+19, "conduction_bottom_at": "Γ", "distance_to_the_next_conduction_band_eV": 0.13, "hole_mass_mₑ": 6.9, "hole_masses_by_direction_mₑ": {"in the ab plane": 5.4, "along c": 15}, "hole_density_of_states_mass_mₑ": 12, "effective_density_of_valence_states_at_300_K_per_cm3": 1.1e+21, "valence_top_at": "M", "distance_to_the_next_valence_band_eV": 0.0}, "structure": {"cell": {"a": 5.311, "c": 9.794}, "sites": [["Ca", "2b", 0, 0, 0], ["Sc", "2c", "1/3", "2/3", 0.25], ["I", "2d", "2/3", "1/3", 0.25], ["O", "12i", 0.0321, 0.3836, 0.6418]], "relaxed_in": "r²SCAN", "starting_structure": "a calculated one from the Alexandria database"}, "ground_state": {"method": "r²SCAN", "program": "dft", "energy_above_hull_meV_per_atom": 0, "magnetic_order": "none"}, "run_times": {"this_property": ["r²SCAN single point with band energies, 2 runs (18 atoms, 48 k-points): 15 s (bands at 30 k-points) and 19 s (bands at 40 k-points) on 4 vCPUs (AMD EPYC).", "r²SCAN single point with band energies, 3 runs (18 atoms, 48 k-points): from 14 s to 24 s (both of those: bands at 320 k-points) on 16 vCPUs (AMD EPYC), summing to 54 s.", "BoltzTraP2, band interpolation and Boltzmann transport (18 atoms, 8 bands, 225 irreducible k-points): 7 s on 4 vCPUs (AMD EPYC).", "Together these used 17 vCPU-minutes."]}}